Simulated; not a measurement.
{"material": "Ia-3 AgSbF₆(110) on Pmc2₁ ScAlN₂(110) [wurtzite (10-10)]", "family": "junctions of semiconductors and insulators", "design": {"substrate": "ScAlN2", "film": "AgSbF6", "fit": 1}, "method": "One abrupt interface between two stoichiometric slabs in vacuum, at 0 K, with the film strained to the substrate. Indices are on the axes of each space group's standard setting. Each crystal was relaxed beforehand in r²SCAN+rVV10 in VASP. The learned potential PET-MAD ranked its faces and endings, and with D3 chose the arrangement, and but for magnetic metals and some other magnets set the film's thinning and inner displacements and each slab's far face, which DFT holds as they are. r²SCAN+rVV10 in our DFT code (PAW, 480 eV, dipole correction) relaxed up to 6 Å on each side of the interface, and the same atoms of each slab alone, for up to three pairs of endings. The values are those of the pair with the highest work of separation less the cost of its two cuts, which is the potential's less what the bare slabs gain in DFT. Band edges are those of the unstrained bulk crystals in HSE06, plus any spin–orbit shift from r²SCAN in VASP, lined up by the atoms' potentials in each slab's middle, and followed to the interface along any field there.", "check_against_measurements": {"summary": "The valence offsets were compared with published measurements on 103 pairs, whatever face was measured, and the conduction offsets on 40, many of them derived from measured gaps. They were 0.91 and 0.93 eV off (root mean square). Half of the valence offsets were within 0.38 eV, but 19 missed by over 1 eV, and the worst by 3.9 eV. Sorted afterwards, those with a face that is said to be made neutral by a partly filled plane, or with a warning of a field, did no better than predicting no change, and those with a gap of over 6 eV were about 1.2 eV off. The work and the dipole are unchecked. About a fifth of the library was added after this comparison: most of its magnets, ordered alloys and semimetals, every crystal of over 24 atoms, and those with Pr, Nd or a noble gas.", "properties": {"valence offset": {"bar": "missed, with a mean error in a change of 0.92 eV, against a bar of 0.35 and 1.76 for predicting no change", "least_change_taken_as_resolved": "0.95 eV"}, "conduction offset": {"bar": "missed, with a mean error in a change of 0.70 eV, against a bar of 0.35 and 1.42 for predicting no change", "least_change_taken_as_resolved": "0.95 eV"}}}, "warnings": ["ScAlN₂ is a small ordered cell, which stands for a crystal whose mixed atoms are usually disordered. Its gap and band edges may differ from a random one's by a few tenths of an eV.", "Only those faces of AgSbF₆ that have small cells were tried, so it may have one of lower energy.", "Nothing tests how far the two crystals would react in time, or whether this interface could be grown. Other faces, endings or oxygen contents can give very different values."], "caution": "Some of these results are doubtful; see the notes after them.", "substrate": {"formula": "ScAlN2", "space_group": "Pmc2_1", "lattice_lengths_A": [3.322, 5.916, 4.934], "face": "(110)", "cells_in_the_ending": 1, "outer_planes_before_relaxing": "ScAlN₂, ScAlN₂ at 1.0 Å, ScAlN₂ at 3.0 Å", "on_the_relaxed_bare_face": "each element's outermost atom lies at a depth of 0.0 Å for Sc, 0.1 Å for N and 0.5 Å for Al", "hse06_gap_eV": 4.21, "r2scan_rvv10_gap_without_spin_orbit_coupling_eV": 3.37, "spin_orbit_coupling_included": false, "bare_ionisation_energy_eV": 5.17, "bare_electron_affinity_eV": 0.96}, "film": {"formula": "AgSbF6", "space_group": "Ia-3", "lattice_lengths_A": [9.587, 9.587, 9.587], "face": "(110)", "cells_in_the_ending": 1, "outer_planes_before_relaxing": "F, F₂ at 0.5 Å, F₂ at 1.3 Å, Ag₂Sb₂F at 1.7 Å (the cut goes through a plane of F₃, and leaves it partly filled, with F)", "on_the_relaxed_bare_face": "each element's outermost atom lies at a depth of 0.0 Å for F, 1.8 Å for Sb and 2.0 Å for Ag", "note": "The lattice lengths are the unstrained crystal's, and the bare levels the strained film's.", "hse06_gap_eV": 3.34, "r2scan_rvv10_gap_without_spin_orbit_coupling_eV": 2.0, "spin_orbit_coupling_included": true, "bare_ionisation_energy_eV": 9.07, "bare_electron_affinity_eV": 5.73}, "fit": "1 cell of AgSbF₆(110) on 2 of ScAlN₂(110), with [1-1-1] along [1-11], in 66.9 Å² and 208 atoms; the film is strained by +2.9% and +0.1% in the plane and −1.0% along its normal", "values": {"valence_offset_eV": -1.69, "conduction_offset_eV": -2.57, "work_of_separation_J_per_m2": 1.23, "shortest_distance_across_A": 1.88, "interface_dipole_eV": 2.2, "alignment": "staggered (type II), with the lower conduction edge in AgSbF₆ and the higher valence edge in ScAlN₂"}, "standard_errors": {}, "definitions": {"valence_offset_eV": "The film's valence edge less the substrate's.", "conduction_offset_eV": "The film's conduction edge less the substrate's.", "work_of_separation_J_per_m2": "The energy to part the interface into two relaxed slabs, with the film still strained.", "shortest_distance_across_A": "The shortest distance between an atom of the substrate and one of the film.", "interface_dipole_eV": "How far joining raises the film's levels against the substrate's, from where a common vacuum level puts them."}, "search": ["the learned potential PET-MAD, with D3's dispersion, relaxed 32 placings, and has a work of separation of 1.37 J/m² for this one", "ScAlN₂ ends, before relaxing and in one cell of its face, in ScAlN₂, ScAlN₂ at 1.0 Å, ScAlN₂ at 3.0 Å", "AgSbF₆ ends, before relaxing and in one cell of its face, in F, F₂ at 0.5 Å, F₂ at 1.3 Å, Ag₂Sb₂F at 1.7 Å (the cut goes through a plane of F₃, and leaves it partly filled, with F)", "ScAlN₂'s indices are on its ordered cell's axes, and its (110) is the (10-10) face of its parent wurtzite"], "other_endings": [], "bonding": "shortest distance across 1.88 Å (F–Al, the film's atom first); contacts within 1.17 times their covalent radii and 0.7 Å of both atoms' shortest: F–Al 3.0 per nm² at 1.88–1.90 Å, F–Sc 3.0 per nm² at 2.18–2.23 Å, Ag–N 6.0 per nm² at 2.28–2.45 Å, Ag–Al 3.0 per nm² at 2.74–2.76 Å", "structure": {"cell_A": [[4.934, 6.784, 0.0], [-4.934, 6.784, 0.0], [0.0, 0.0, 53.76]], "symbols": "N Sc Al N N Al Sc N N Sc Al N N Al Sc N N Sc Al N N Al Sc N N Sc Al N N Al Sc N N Sc Al N N Al Sc N N Sc Al N N Al Sc N N Sc Al N N Al Sc N N Sc Al N N Al Sc N N Sc Al N N Al Sc N N Sc Al N N Al Sc N N Sc Al N N Al Sc N N Sc Al N N Al Sc N N Sc Al N N Al Sc N N Sc Al N N Al Sc N F F F F F F Ag Ag Sb Sb F F F F F F F F F F F F Ag Ag Sb Sb F F F F F F F F F F F F Ag Ag Sb Sb F F F F F F F F F F F F Ag Ag Sb Sb F F F F F F F F F F F F Ag Ag Sb Sb F F F F F F F F F F F F Ag Ag Sb Sb F F F F F F", "substrate_atoms": 112, "positions_from_the_learned_potential_A": [[-0.44, 11.51, 6.9], [2.52, 4.68, 6.74], [-2.27, 8.01, 7.22], [-0.53, 7.91, 6.86], [1.93, 6.41, 7.67], [0.04, 6.36, 7.71], [-0.01, 9.66, 7.73], [-2.77, 9.68, 7.83], [4.61, 6.38, 9.67], [2.46, 6.29, 9.7], [-2.37, 9.66, 9.75], [-0.5, 9.54, 9.76], [-2.96, 8.08, 10.56], [0.08, 1.21, 10.63], [-0.01, 11.3, 10.67], [2.16, 4.48, 10.72], [-0.31, 8.01, 12.54], [-2.47, 7.97, 12.56], [2.56, 4.5, 12.61], [-0.5, 11.18, 12.66], [1.97, 2.95, 13.47], [0.09, 2.85, 13.53], [-0.0, 12.94, 13.58], [2.16, 6.12, 13.6], [-0.31, 9.64, 15.43], [-2.47, 9.59, 15.46], [2.56, 6.12, 15.5], [-0.5, 12.8, 15.56], [1.97, 4.58, 16.37], [0.09, 4.47, 16.43], [-0.0, 7.78, 16.47], [-2.77, 7.74, 16.5], [-0.31, 11.26, 18.33], [2.46, 4.44, 18.35], [-2.38, 7.75, 18.4], [-0.5, 7.64, 18.46], [1.97, 6.2, 19.27], [0.09, 6.1, 19.32], [-0.0, 9.41, 19.37], [-2.77, 9.37, 19.39], [-0.31, 12.92, 21.21], [2.46, 6.11, 21.25], [-2.38, 9.38, 21.29], [-0.5, 9.3, 21.36], [-2.97, 7.86, 22.2], [0.09, 0.95, 22.21], [-0.01, 11.09, 22.23], [2.15, 4.23, 22.19], [-0.32, 7.72, 24.11], [-2.51, 7.73, 24.23], [2.51, 4.25, 24.07], [-0.54, 11.0, 24.24], [1.93, 2.76, 24.99], [0.13, 2.6, 24.88], [0.02, 12.74, 25.21], [1.99, 5.81, 24.99], [-0.44, 4.73, 6.9], [-2.42, 4.68, 6.74], [2.67, 8.01, 7.22], [-0.53, 1.12, 6.86], [-3.0, 6.41, 7.67], [0.04, 13.14, 7.71], [-0.01, 2.88, 7.73], [2.16, 9.68, 7.83], [-0.33, 6.38, 9.67], [-2.48, 6.29, 9.7], [2.57, 9.66, 9.75], [-0.5, 2.75, 9.76], [1.97, 8.08, 10.56], [0.08, 7.99, 10.63], [-0.01, 4.52, 10.67], [-2.78, 4.48, 10.72], [-0.31, 1.23, 12.54], [2.46, 7.97, 12.56], [-2.38, 4.5, 12.61], [-0.5, 4.39, 12.66], [1.97, 9.74, 13.47], [0.09, 9.63, 13.53], [-0.0, 6.16, 13.58], [-2.77, 6.12, 13.6], [-0.31, 2.85, 15.43], [2.46, 9.59, 15.46], [-2.38, 6.12, 15.5], [-0.5, 6.02, 15.56], [-2.96, 4.58, 16.37], [0.09, 11.26, 16.43], [-0.0, 1.0, 16.47], [2.16, 7.74, 16.5], [-0.31, 4.48, 18.33], [-2.47, 4.44, 18.35], [2.56, 7.75, 18.4], [-0.5, 0.86, 18.46], [-2.96, 6.2, 19.27], [0.09, 12.88, 19.32], [-0.0, 2.63, 19.37], [2.16, 9.37, 19.39], [-0.3, 6.13, 21.21], [-2.47, 6.11, 21.25], [2.55, 9.38, 21.29], [-0.5, 2.51, 21.36], [1.97, 7.86, 22.21], [0.09, 7.74, 22.21], [-0.01, 4.3, 22.24], [-2.78, 4.24, 22.2], [-0.32, 0.93, 24.11], [2.42, 7.72, 24.25], [-2.42, 4.25, 24.08], [-0.54, 4.2, 24.26], [1.91, 9.55, 25.0], [0.11, 9.4, 24.86], [-0.04, 5.96, 25.23], [-2.88, 5.82, 25.0], [-0.07, 11.25, 47.02], [0.55, 3.9, 46.64], [-1.89, 5.08, 46.19], [-1.66, 9.61, 45.55], [2.99, 5.56, 45.39], [0.25, 6.27, 45.32], [2.01, 7.76, 44.66], [-2.47, 7.32, 44.97], [-0.42, 4.47, 45.15], [-0.52, 11.1, 45.21], [-1.17, 2.73, 44.93], [0.94, 9.9, 44.92], [0.64, 12.56, 44.76], [1.0, 4.04, 43.96], [-1.43, 5.08, 43.63], [-0.73, 8.03, 43.43], [-0.93, 10.95, 43.35], [3.74, 7.19, 43.1], [-3.59, 8.14, 42.88], [1.01, 6.37, 42.29], [1.34, 8.99, 42.07], [-0.69, 2.78, 41.92], [2.18, 4.18, 41.79], [-2.49, 4.38, 41.57], [-0.08, 0.98, 41.67], [-0.09, 7.79, 41.66], [0.56, 12.78, 41.45], [-1.52, 6.6, 41.28], [-1.21, 9.21, 41.07], [3.4, 7.42, 40.48], [1.02, 1.61, 40.24], [0.52, 4.66, 40.1], [0.54, 7.57, 39.88], [1.02, 10.59, 39.75], [3.4, 4.77, 39.51], [-1.19, 2.98, 38.92], [-1.54, 5.59, 38.66], [-4.41, 6.19, 38.56], [-2.57, 7.8, 38.31], [2.38, 7.8, 38.31], [-0.09, 11.19, 38.32], [-0.09, 4.41, 38.32], [-0.71, 9.41, 38.08], [1.36, 3.23, 37.96], [1.01, 5.84, 37.71], [1.34, 10.83, 37.12], [-1.19, 11.8, 36.89], [-0.71, 1.24, 36.74], [-0.7, 4.16, 36.54], [-1.2, 7.19, 36.38], [1.36, 8.17, 36.14], [-3.9, 6.39, 35.57], [1.35, 2.21, 35.32], [-0.72, 9.58, 35.19], [-2.56, 4.41, 34.96], [2.37, 4.41, 34.96], [-0.09, 7.8, 34.95], [-0.09, 1.01, 34.95], [0.53, 6.01, 34.71], [3.41, 6.59, 34.6], [-1.21, 2.43, 34.35], [-1.53, 7.42, 33.77], [1.02, 8.4, 33.53], [0.52, 11.44, 33.39], [0.54, 0.79, 33.17], [1.02, 3.8, 33.03], [-1.53, 4.77, 32.8], [-0.89, 9.82, 31.67], [3.67, 5.64, 31.74], [0.58, 6.2, 31.82], [2.61, 7.76, 31.97], [-2.76, 8.43, 31.77], [-0.08, 4.44, 31.59], [0.28, 11.34, 31.49], [-0.63, 2.61, 31.37], [1.69, 10.08, 31.32], [-3.53, 6.05, 31.26], [1.39, 4.01, 30.46], [-1.07, 4.96, 30.08], [-1.82, 7.37, 29.74], [0.04, 11.35, 29.61], [3.04, 6.99, 29.54], [0.47, 1.53, 29.06], [-0.33, 6.58, 27.34], [0.51, 8.51, 29.01], [-1.91, 2.91, 28.66], [2.19, 4.36, 26.76], [-2.79, 4.25, 26.8], [3.79, 8.03, 28.18], [-1.13, 8.16, 28.2], [4.61, 6.48, 27.28], [-2.61, 7.66, 27.16], [-1.93, 9.85, 28.56], [2.34, 7.65, 27.04], [-0.35, 2.31, 26.67], [-0.39, 9.15, 26.63]], "relaxed_positions_A": [[-0.44, 11.51, 6.9], [2.52, 4.68, 6.74], [-2.27, 8.01, 7.22], [-0.53, 7.91, 6.86], [1.93, 6.41, 7.67], [0.04, 6.36, 7.71], [-0.01, 9.66, 7.73], [-2.77, 9.68, 7.83], [4.61, 6.38, 9.67], [2.46, 6.29, 9.7], [-2.37, 9.66, 9.75], [-0.5, 9.54, 9.76], [-2.96, 8.08, 10.56], [0.08, 1.21, 10.63], [-0.01, 11.3, 10.67], [2.16, 4.48, 10.72], [-0.31, 8.01, 12.54], [-2.47, 7.97, 12.56], [2.56, 4.5, 12.61], [-0.5, 11.18, 12.66], [1.97, 2.95, 13.47], [0.09, 2.85, 13.53], [-0.0, 12.94, 13.58], [2.16, 6.12, 13.6], [-0.31, 9.64, 15.43], [-2.47, 9.59, 15.46], [2.56, 6.12, 15.5], [-0.5, 12.8, 15.56], [1.97, 4.58, 16.37], [0.09, 4.47, 16.43], [-0.0, 7.78, 16.47], [-2.77, 7.74, 16.5], [-0.31, 11.26, 18.33], [2.46, 4.44, 18.35], [-2.38, 7.75, 18.4], [-0.5, 7.64, 18.46], [1.97, 6.2, 19.27], [0.09, 6.1, 19.32], [-0.0, 9.41, 19.37], [-2.77, 9.37, 19.39], [-0.31, 12.91, 21.21], [2.46, 6.1, 21.25], [-2.38, 9.37, 21.29], [-0.49, 9.29, 21.36], [-2.96, 7.85, 22.19], [0.09, 0.94, 22.21], [-0.0, 11.08, 22.23], [2.15, 4.22, 22.2], [-0.32, 7.7, 24.11], [-2.5, 7.72, 24.22], [2.52, 4.23, 24.08], [-0.53, 10.98, 24.24], [1.94, 2.74, 25.01], [0.14, 2.59, 24.87], [0.02, 12.72, 25.22], [2.0, 5.8, 25.01], [-0.44, 4.73, 6.9], [-2.42, 4.68, 6.74], [2.67, 8.01, 7.22], [-0.53, 1.12, 6.86], [-3.0, 6.41, 7.67], [0.04, 13.14, 7.71], [-0.01, 2.88, 7.73], [2.16, 9.68, 7.83], [-0.33, 6.38, 9.67], [-2.48, 6.29, 9.7], [2.57, 9.66, 9.75], [-0.5, 2.75, 9.76], [1.97, 8.08, 10.56], [0.08, 7.99, 10.63], [-0.01, 4.52, 10.67], [-2.78, 4.48, 10.72], [-0.31, 1.23, 12.54], [2.46, 7.97, 12.56], [-2.38, 4.5, 12.61], [-0.5, 4.39, 12.66], [1.97, 9.74, 13.47], [0.09, 9.63, 13.53], [-0.0, 6.16, 13.58], [-2.77, 6.12, 13.6], [-0.31, 2.85, 15.43], [2.46, 9.59, 15.46], [-2.38, 6.12, 15.5], [-0.5, 6.02, 15.56], [-2.96, 4.58, 16.37], [0.09, 11.26, 16.43], [-0.0, 1.0, 16.47], [2.16, 7.74, 16.5], [-0.31, 4.48, 18.33], [-2.47, 4.44, 18.35], [2.56, 7.75, 18.4], [-0.5, 0.86, 18.46], [-2.96, 6.2, 19.27], [0.09, 12.88, 19.32], [-0.0, 2.63, 19.37], [2.16, 9.37, 19.39], [-0.31, 6.12, 21.22], [-2.47, 6.1, 21.25], [2.56, 9.37, 21.29], [-0.49, 2.51, 21.36], [1.98, 7.85, 22.21], [0.1, 7.73, 22.21], [-0.0, 4.29, 22.24], [-2.79, 4.22, 22.2], [-0.32, 0.92, 24.12], [2.42, 7.71, 24.24], [-2.41, 4.23, 24.08], [-0.53, 4.18, 24.25], [1.92, 9.53, 25.01], [0.13, 9.38, 24.85], [-0.03, 5.94, 25.24], [-2.89, 5.8, 25.01], [-0.06, 11.29, 47.02], [0.57, 3.94, 46.64], [-1.88, 5.12, 46.19], [-1.65, 9.65, 45.55], [3.0, 5.6, 45.39], [0.26, 6.31, 45.32], [2.03, 7.8, 44.66], [-2.46, 7.37, 44.97], [-0.41, 4.51, 45.15], [-0.5, 11.14, 45.21], [-1.15, 2.77, 44.92], [0.96, 9.94, 44.92], [0.65, 12.6, 44.76], [1.01, 4.08, 43.96], [-1.42, 5.12, 43.63], [-0.71, 8.07, 43.43], [-0.92, 10.99, 43.35], [3.75, 7.23, 43.1], [-3.58, 8.18, 42.88], [1.02, 6.41, 42.29], [1.35, 9.03, 42.06], [-0.68, 2.82, 41.92], [2.19, 4.23, 41.79], [-2.48, 4.42, 41.57], [-0.07, 1.02, 41.67], [-0.08, 7.83, 41.66], [0.57, 12.82, 41.45], [-1.51, 6.64, 41.28], [-1.2, 9.25, 41.07], [3.41, 7.46, 40.48], [1.03, 1.65, 40.24], [0.53, 4.7, 40.1], [0.55, 7.61, 39.88], [1.03, 10.63, 39.75], [3.42, 4.81, 39.51], [-1.18, 3.02, 38.92], [-1.53, 5.63, 38.66], [-4.4, 6.23, 38.56], [-2.55, 7.84, 38.3], [2.39, 7.84, 38.31], [-0.08, 11.23, 38.32], [-0.08, 4.45, 38.32], [-0.7, 9.45, 38.08], [1.37, 3.27, 37.96], [1.02, 5.88, 37.71], [1.35, 10.87, 37.12], [-1.18, 11.84, 36.89], [-0.7, 1.28, 36.74], [-0.69, 4.2, 36.53], [-1.19, 7.24, 36.38], [1.37, 8.21, 36.14], [-3.89, 6.43, 35.57], [1.36, 2.25, 35.32], [-0.71, 9.62, 35.19], [-2.54, 4.45, 34.96], [2.39, 4.45, 34.96], [-0.08, 7.84, 34.95], [-0.08, 1.05, 34.95], [0.54, 6.05, 34.71], [3.43, 6.63, 34.6], [-1.2, 2.47, 34.35], [-1.52, 7.46, 33.77], [1.03, 8.44, 33.53], [0.53, 11.48, 33.39], [0.55, 0.83, 33.17], [1.03, 3.84, 33.03], [-1.52, 4.81, 32.8], [-0.91, 9.85, 31.76], [3.64, 5.66, 31.8], [0.57, 6.22, 31.8], [2.56, 7.8, 31.89], [-2.84, 8.47, 31.64], [-0.08, 4.46, 31.6], [0.24, 11.35, 31.5], [-0.64, 2.63, 31.42], [1.66, 10.12, 31.32], [-3.58, 6.07, 31.23], [1.39, 4.02, 30.48], [-1.07, 4.95, 30.09], [-1.8, 7.37, 29.73], [-0.05, 11.34, 29.64], [3.08, 7.03, 29.57], [0.45, 1.57, 29.1], [-0.31, 6.6, 27.35], [0.48, 8.53, 29.05], [-1.93, 2.91, 28.68], [2.18, 4.39, 26.79], [-2.79, 4.29, 26.81], [3.8, 8.06, 28.18], [-1.13, 8.17, 28.19], [4.63, 6.52, 27.3], [-2.61, 7.65, 27.17], [-1.97, 9.82, 28.58], [2.34, 7.66, 27.08], [-0.35, 2.34, 26.69], [-0.39, 9.18, 26.65]], "largest_force_eV_per_A": 0.071}, "notes_on_the_results": {"warnings": ["AgSbF₆'s bare levels, and so the dipole, are those of its partly filled plane, and may be far from a real surface's. So may the line-up, where the crystals hardly bond.", "The joined cell has rearranged, moving an atom of F in AgSbF₆ by 2.0 Å, and another search could end elsewhere.", "The crystals have begun to react or mix, and the values include that. These atoms have lost at least half of their shortest bonds to their own crystal, and are bonded to the other: 1 Ag of AgSbF₆ (from F to N).", "AgSbF₆ relaxed to a volume 6% under that of the measured structure from which it started."]}, "run_times": ["structure search with the learned potential PET-MAD and D3 (208 atoms): 1,026 s on 16 vCPUs (AMD EPYC).", "r²SCAN+rVV10 potentials and edges of a bulk crystal in our DFT code, 2 runs (8 to 32 atoms): 4 to 9 s each on 16 vCPUs (AMD EPYC).", "HSE06 band edges of a bulk crystal in our DFT code (8 atoms): 5 s on 16 vCPUs (AMD EPYC).", "HSE06 band edges of a bulk crystal in our DFT code (32 atoms): 10 s on 60 vCPUs (AMD EPYC).", "r²SCAN+rVV10 relaxation of a slab in our DFT code, 3 runs (96 to 208 atoms): 57 to 576 s each on 16 vCPUs (Intel Xeon).", "r²SCAN+rVV10 single point of a slab in our DFT code, 3 runs (96 to 208 atoms): 62 to 927 s each on 16 vCPUs (AMD EPYC, Intel Xeon)."]}